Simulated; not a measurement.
{"formula": "Tl2AgAsCl6", "space_group": "I4/m", "property": "spin–orbit splittings at the band edges", "method": {"name": "r²SCAN with spin–orbit coupling", "program": "dft", "known_error": "In our tests on 11 semiconductors with no atom heavier than tellurium, r²SCAN's split-off energies were typically 5% under the measured ones (in Carrier and Wei, arXiv:cond-mat/0403409), while its gaps are usually too narrow, and its spin splittings have had only one test against measurement (Sakano et al., arXiv:1205.3005)."}, "notes": ["The bands, and so the gap, were made self-consistent with spin–orbit coupling, with no atom moved.", "The crystal has an inversion, which with time reversal keeps every level twofold, so no band's spins are split.", "Coordinates of k are in the reciprocal axes of the conventional cell.", "The remaining notes are on the crystal's structure and ground state.", "r²SCAN+rVV10 puts Cu's and Ag's filled d levels too high, so such a compound's gap is typically 1 to 2 eV too narrow, and can close."], "values": {"r²SCAN_gap_without_the_coupling_eV": 1.73, "r²SCAN_gap_with_the_coupling_eV": 1.71, "valence_top_at": "zone-boundary point k = (0.5, 0.5, 0)", "conduction_bottom_at": "zone-boundary point k = (0.5, 0, 0.5)", "valence_spin_splitting_meV": 0, "valence_spin_splitting_coefficient_α_eV_Å": 0, "conduction_spin_splitting_meV": 0, "conduction_spin_splitting_coefficient_α_eV_Å": 0}, "structure": {"cell": {"a": 7.07, "c": 10.404}, "sites": [["Tl", "4d", 0, 0.5, 0.25], ["Ag", "2a", 0, 0, 0], ["As", "2b", 0, 0, 0.5], ["Cl", "4e", 0, 0, 0.2594], ["Cl", "8h", 0.2037, 0.3102, 0]], "relaxed_in": "r²SCAN+rVV10", "starting_structure": "a calculated one from the Alexandria database"}, "ground_state": {"method": "r²SCAN+rVV10", "program": "dft", "energy_above_hull_meV_per_atom": 13, "magnetic_order": "none"}, "notes_on_the_results": {"notes": ["Without the coupling, neither edge is a threefold level that lies clear of the other bands, so no split-off energy is given.", "The remaining notes are on the crystal's structure and ground state.", "The crystal's relaxation began in space group P-1 with 10 atoms in the primitive cell, and ended within 0.03 Å of the higher symmetry of space group I4/m."]}, "run_times": {"this_property": ["r²SCAN single point (10 atoms, 60 k-points): 34 s on 4 vCPUs (Intel Xeon).", "r²SCAN single point (10 atoms, 150 k-points): 9 s on 16 vCPUs (Intel Xeon).", "r²SCAN single point with band energies, 2 runs (10 atoms, 60 k-points): 15 s (bands at 113 k-points) and 19 s (bands at 94 k-points) on 16 vCPUs (Intel Xeon).", "r²SCAN single point with band energies, 2 runs (10 atoms, 60 k-points, bands at 45 k-points): 22 to 24 s each on 4 vCPUs (Intel Xeon).", "r²SCAN+SOC single point with band energies (10 atoms, 60 k-points, with a search for the band edges over many further k-points): 22 s on 16 vCPUs (Intel Xeon).", "Together these used 23 vCPU-minutes."]}}